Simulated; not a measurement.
{"formula": "Sc4RhPt2Zn", "space_group": "R-3m", "property": "surface energy and work function", "of": {"face": "(0 0 0 1)", "terminations": ["Zn, with Sc at 1.00 Å beneath it as cut", "Sc, with Pt at 0.89 Å beneath it as cut"]}, "method": {"name": "r²SCAN on a slab", "program": "dft", "known_error": "In our r²SCAN tests, work functions were 0.2 eV too low on average and up to 0.7 (37 faces of 16 crystals), and five elements' mean surface energies within 21% of measurement; compounds' are untested."}, "notes": ["The surface stress is rough: in our test on one face of a metal, it went from 0.8 to 1.9 N/m with the mesh and the thickness.", "The cut breaks 21.6 Sc–Zn (2.85 to 2.89 Å), 16.2 Pt–Zn (3.27 Å), 16.2 Sc–Sc (3.34 Å) and 10.8 Sc–Pt (2.89 Å) bonds per nm², for the two new faces together.", "The slab's two sides differ, so its energy and stress are their means, and any pair of numbers is in the order of the terminations.", "The slab is bare and stoichiometric. A learned potential (PET-OMat) chose its cut and starting positions, from which r²SCAN relaxed it, with its middle held. A reconstruction may have been missed, and no other thickness was tried.", "The values leave out spin–orbit coupling."], "structure": {"cell": {"a": 4.623, "c": 22.758}, "sites": [["Sc", "6c", 0, 0, 0.1227], ["Sc", "6c", 0, 0, 0.3731], ["Rh", "3a", 0, 0, 0], ["Pt", "6c", 0, 0, 0.2499], ["Zn", "3b", 0, 0, 0.5]], "relaxed_in": "r²SCAN", "starting_structure": "a calculated one from the Alexandria database", "slab": {"atoms": 16, "thickness_A": 15.2, "surface_cell": {"a": 4.62, "b": 4.62, "gamma": 120.0}}}, "values": {"mean_surface_energy_J_per_m2": 1.4, "work_function_eV": [4.0, 2.7], "mean_tensile_surface_stress_averaged_over_directions_N_per_m": 1.6, "outer_atoms_move_out_from_slab_middle_A": [{"Zn": -0.09}, {"Sc": -0.11}]}, "ground_state": {"method": "r²SCAN", "program": "dft", "energy_above_hull_meV_per_atom": 9, "magnetic_order": "none"}, "notes_on_the_results": {"notes": ["Another cut of this face gives 1.37 J/m²."]}, "run_times": {"this_property": ["The learned potential PET-OMat, first guess at the structure, which DFT may not use (8 atoms): 11 s on 4 vCPUs (AMD EPYC).", "The learned potential PET-OMat, screening and relaxations of candidate slabs, 3 runs (at most 112 atoms): from 55 s (1 face) to 4.8 min (15 faces) on 16 vCPUs, summing to 6.7 min.", "r²SCAN relaxation in a fixed cell, 7 runs (cell with vacuum): from 20 s (16 atoms, 64 k-points, 5 steps) to 4.2 min (48 atoms, 20 k-points, 5 steps) on 16 vCPUs (Intel Xeon), summing to 11 min.", "r²SCAN single point, 3 runs: from 53 s (16 atoms, 144 k-points, cell with vacuum) to 2.1 min (8 atoms, 1,428 k-points) on 4 vCPUs (Intel Xeon), summing to 4.1 min.", "r²SCAN single point, 10 runs: from 19 s (24 atoms, 84 k-points, cell with vacuum) to 4.5 min (48 atoms, 42 k-points, cell with vacuum) on 16 vCPUs, summing to 17 min.", "Together these used 9.8 vCPU-hours.", "These runs were for 7 cuts of its faces together."]}}